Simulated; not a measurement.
{"formula": "AgZn2InTe4", "space_group": "I-42m", "property": "self-trapping of a carrier as a small polaron", "of": {"carrier": "hole"}, "method": {"name": "r²SCAN+rVV10 supercell at one k-point, searched from several distortions in PBEsol, with the carrier's self-interaction avoided by taking its energy from an orbital of the distorted, neutral cell and its forces from a run with a twentieth of it", "program": "VASP 6.6.1, with our DFT code for the permittivities", "known_error": "In 34 cases in oxides and halides, of which only three were free holes, it agreed with measurement on whether a carrier traps itself."}, "notes": ["A starting distortion around a single atom was calculated for Te and Ag, and for no other element.", "The values leave out spin–orbit coupling.", "The remaining notes are on the crystal's structure and ground state.", "r²SCAN+rVV10 puts Cu's and Ag's filled d levels too high, so such a compound's gap is typically 0.6 to 1.1 eV too narrow, and can close.", "With spin–orbit coupling a gap in r²SCAN+rVV10 is usually too narrow, so it needn't be nearer the real one than the gap without."], "values": {"trapping_energy_eV": 0.0}, "structure": {"cell": {"a": 6.259, "c": 12.526}, "sites": [["Ag", "2a", 0, 0, 0], ["Zn", "4d", 0, 0.5, 0.25], ["In", "2b", 0, 0, 0.5], ["Te", "8i", 0.2472, 0.2472, 0.1335]], "relaxed_in": "r²SCAN+rVV10", "starting_structure": "a calculated one from the Materials Project"}, "ground_state": {"method": "r²SCAN+rVV10", "program": "our DFT code", "energy_above_hull_meV_per_atom": 10, "magnetic_order": "none"}, "notes_on_the_results": {"notes": ["The supercell has 48 atoms, and its images lie 11.7 Å apart. In that cell, at one mean-value k-point, away from Γ, VASP relaxed four starting distortions with PBEsol, in which none bound the hole, and then the likeliest of them with r²SCAN+rVV10. In r²SCAN+rVV10, at that k-point, the undistorted cell's highest filled orbital is 67% on Te, 24% on Ag and 6% on Zn, counting only what lies within spheres about the atoms.", "No self-trapped hole was found. From the likeliest starting structure it spread too far to count as localised in both functionals, even when the forces that it exerts on the atoms were artificially increased. So the trapping energy is given as 0. A large polaron, wider than the cell, isn't ruled out."]}, "run_times": {"this_property": ["Our DFT code, r²SCAN single point, 2 runs (8 atoms): 7 s (36 k-points) and 28 s (147 k-points) on 4 vCPUs.", "Our DFT code, r²SCAN single point with band energies, 2 runs (8 atoms, 36 k-points): 11 s (bands at 10 k-points) and 14 s (bands at 39 k-points) on 4 vCPUs (Intel Xeon 6975P-C).", "Our DFT code, r²SCAN DFPT Γ-point phonons, permittivity and Born charges with their ground state (8 atoms, 5×5×5 k-mesh, 7×7×7 k-mesh for the density and further k-points of its own for the field's response): 1.7 min on 16 vCPUs (AMD EPYC)."]}}